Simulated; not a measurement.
{"formula": "YMg6Ag2", "space_group": "P4/mmm", "property": "Bader charges", "method": {"name": "r²SCAN, with Bader's analysis of the density", "program": "our DFT code", "known_error": "In our tests on over 100 crystals, our DFT code's and VASP's mean charges of an element differed by 0.01 e in the median, and by about 0.3 e at most, in perchlorates, where our DFT code's match a calculation with all the electrons."}, "notes": ["Sites are numbered by element in the order of the structure's list, and are given only where an element's atoms differ by 0.05 e or more.", "A Bader charge is not an oxidation state: in a salt it's usually smaller, and in an alloy it also counts how the atoms share the space.", "Our own script averages the atoms' charges, and gives any maximum of the density on a bond between two like atoms of a non-metal or metalloid to those atoms.", "Electrons between the atoms, as in an electride, count as an atom's unless the density has a maximum there."], "structure": {"cell": {"a": 4.322, "c": 10.752}, "sites": [["Y", "1a", 0, 0, 0], ["Mg", "1b", 0, 0, 0.5], ["Mg", "1d", 0.5, 0.5, 0.5], ["Mg", "4i", 0, 0.5, 0.2804], ["Ag", "2h", 0.5, 0.5, 0.1233]], "relaxed_in": "r²SCAN", "starting_structure": "a calculated one from the Alexandria database"}, "values": {"mean_charges_e": {"Y": 1.69, "Mg": 0.56, "Ag": -2.54}, "charges_of_unlike_sites_e": {"Mg1": -0.89, "Mg2": -0.08, "Mg3": 1.09}, "mean_basin_volumes_Å3": {"Y": 19.2, "Mg": 16.5, "Ag": 41.4}}, "ground_state": {"method": "r²SCAN", "program": "our DFT code", "energy_above_hull_meV_per_atom": 55, "magnetic_order": "none"}, "run_times": {"this_property": ["Our DFT code, r²SCAN single point with Bader charges (9 atoms, 432 k-points): 24 s on 4 vCPUs (AMD EPYC)."]}}